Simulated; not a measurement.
{"material": "amorphous Hf₀.₇La₀.₃O₁.₅₉N₀.₁₈ on GaN", "family": "amorphous insulators on GaN and silicon carbide", "design": {"channel": "GaN", "host": "Hf", "guest": "La", "share": 0.3, "nitrogen": 0.1}, "what": "one cell of amorphous Hf₀.₇La₀.₃O₁.₅₉N₀.₁₈", "formula": "Hf24La10N6O54", "method": "Quenched from the melt with the learned potential PET-MAD, which also gave the vibrations, and relaxed with its cell in r²SCAN (our DFT code). The gap with vibrations is from one snapshot, so its difference from the gap at rest is noisy. A gap is at Γ. It passes over one filled level for every 20 anions, and up to as many empty ones that are spread over fewer than ten atoms. The optical permittivity is from r²SCAN in VASP.", "check_against_measurements": {"summary": "Barriers for holes were compared with 18 photoemission values from three groups, mostly of simple oxides on GaN. A change of insulator within one group's values was 0.63 eV off, against 1.03 eV for predicting no change, but among the metal oxides alone it was hardly better than predicting no change. Barriers for electrons failed the same check (1.6 eV off, no better than no change), and oxynitrides, the interface's own dipole and the other properties are unchecked.", "properties": {"barrier for holes": {"bar": "missed, with an error in a change of 0.63 eV, where 0.5 was allowed and predicting no change gives 1.03", "least_change_taken_as_resolved": "0.65 eV"}}, "failed": {"barrier for electrons": "an error in a change of 1.63 eV, against a bar of 0.50 and 1.60 for predicting no change"}}, "known_limit": "Against 12 measured cases on GaN and SiC, ten of this method's conduction edges were within about 0.8 eV, as often high as low. MgO's was about 3 eV too low, and that of an oxide of Al and Ti 1.5 eV too high. So a change in the barrier for electrons between insulators was no better than predicting none.", "caveats": ["By our own rule, a cell is partly crystallised if its cations' strongest Bragg peak is over half a perfect crystal's. Glassy ones have 0.15 to 0.4 of it, and some lie between.", "The hybrid's gaps of these glasses can miss those of real films by about 2 eV either way. Silica's is 9.9 eV against a measured 8.9 (Afanas'ev and Stesmans, 2000), and MgO's barriers on GaN are 2.3 eV for holes and 0.1 for electrons, against a measured 1.2 and 2.8 (Supardan and colleagues, 2019)."], "quench_ps": 14.1, "partly_crystallised": false, "density_g_cm3": 7.82, "optical_permittivity_zz": 4.131, "gap_ev": {"r2scan": 3.818, "hse06": 4.72, "dielectric_dependent_pbe0": 5.395, "dielectric_dependent_pbe0_with_vibrations": 5.352}, "cations": {"Hf": {"anions_around": 5.958, "median_bond_angstrom": 2.098}, "La": {"anions_around": 6.6, "median_bond_angstrom": 2.461}}, "largest_force_left_ev_angstrom": 0.051, "structure_from_learned_potential": {"lattice_angstrom": [[11.159, 0.0, 0.0], [0.0, 11.159, 0.0], [0.0, 0.0, 11.159]], "sites_fractional": [["La", 0.2602, 0.0968, 0.5347], ["Hf", 0.464, 0.6452, 0.4497], ["O", 0.6963, 0.0473, 0.8918], ["Hf", 0.2542, 0.7231, 0.0028], ["O", 0.1008, 0.6206, 0.6477], ["N", 0.3285, 0.4578, 0.7817], ["N", 0.6255, 0.8745, 0.7295], ["Hf", 0.3133, 0.3935, 0.3955], ["O", 0.8757, 0.5232, 0.8505], ["La", 0.4396, 0.2775, 0.8451], ["O", 0.348, 0.5534, 0.0003], ["O", 0.754, 0.8435, 0.268], ["Hf", 0.6718, 0.7105, 0.6369], ["O", 0.6898, 0.3325, 0.467], ["O", 0.3754, 0.7416, 0.8649], ["O", 0.7323, 0.5077, 0.6626], ["O", 0.3253, 0.3197, 0.2271], ["O", 0.8151, 0.4056, 0.0371], ["O", 0.4702, 0.067, 0.8658], ["O", 0.3218, 0.7615, 0.4201], ["Hf", 0.7319, 0.3312, 0.6403], ["O", 0.6517, 0.3463, 0.2271], ["Hf", 0.5421, 0.0491, 0.0373], ["N", 0.5174, 0.7708, 0.2798], ["Hf", 0.6523, 0.7391, 0.1609], ["O", 0.9435, 0.9971, 0.1759], ["La", 0.392, 0.8448, 0.6784], ["O", 0.0004, 0.7112, 0.2617], ["O", 0.3878, 0.2467, 0.4565], ["O", 0.6391, 0.6672, 0.8365], ["Hf", 0.0093, 0.3268, 0.4373], ["La", 0.9747, 0.83, 0.069], ["La", 0.8345, 0.1989, 0.1564], ["Hf", 0.8657, 0.0171, 0.5186], ["O", 0.4771, 0.0001, 0.3658], ["O", 0.8491, 0.7178, 0.7063], ["O", 0.2248, 0.9796, 0.3619], ["Hf", 0.7232, 0.5434, 0.9487], ["O", 0.9272, 0.1738, 0.9604], ["O", 0.7667, 0.8404, 0.5119], ["Hf", 0.6761, 0.4724, 0.3543], ["Hf", 0.919, 0.5513, 0.6714], ["Hf", 0.4575, 0.5832, 0.8295], ["O", 0.2069, 0.9169, 0.6369], ["O", 0.0581, 0.3792, 0.0424], ["O", 0.7554, 0.1002, 0.65], ["Hf", 0.1941, 0.4481, 0.9404], ["O", 0.1328, 0.8308, 0.9249], ["O", 0.584, 0.2511, 0.702], ["O", 0.7763, 0.6046, 0.2645], ["O", 0.604, 0.8656, 0.0316], ["O", 0.1269, 0.456, 0.3495], ["La", 0.4834, 0.428, 0.1259], ["Hf", 0.9395, 0.3548, 0.9052], ["O", 0.1364, 0.1472, 0.1971], ["N", 0.9867, 0.1412, 0.4317], ["O", 0.8849, 0.9096, 0.8843], ["O", 0.7951, 0.7119, 0.0162], ["O", 0.9275, 0.6176, 0.4903], ["O", 0.263, 0.2806, 0.9723], ["Hf", 0.8589, 0.7371, 0.3786], ["La", 0.9731, 0.5108, 0.1787], ["Hf", 0.2884, 0.184, 0.1205], ["Hf", 0.5897, 0.0554, 0.7232], ["O", 0.1788, 0.3243, 0.5376], ["O", 0.9742, 0.891, 0.4248], ["O", 0.964, 0.0198, 0.68], ["O", 0.7176, 0.0546, 0.4154], ["O", 0.1202, 0.6053, 0.0181], ["N", 0.0798, 0.4181, 0.7943], ["O", 0.3019, 0.5405, 0.51], ["O", 0.5363, 0.8068, 0.5239], ["O", 0.6547, 0.6235, 0.4673], ["Hf", 0.1974, 0.4621, 0.6612], ["Hf", 0.0581, 0.0268, 0.3086], ["Hf", 0.8592, 0.0887, 0.8165], ["La", 0.1381, 0.6698, 0.4313], ["O", 0.6101, 0.5832, 0.0887], ["O", 0.6591, 0.0977, 0.1609], ["O", 0.3841, 0.0204, 0.1334], ["O", 0.4874, 0.6344, 0.6534], ["N", 0.4823, 0.4859, 0.349], ["O", 0.4405, 0.0425, 0.6235], ["Hf", 0.6221, 0.8951, 0.3936], ["Hf", 0.3617, 0.8816, 0.2795], ["O", 0.4767, 0.2229, 0.0512], ["Hf", 0.7131, 0.8406, 0.8856], ["O", 0.9172, 0.3848, 0.5756], ["La", 0.567, 0.1909, 0.3546], ["La", 0.0433, 0.8351, 0.7355], ["O", 0.8358, 0.2723, 0.7784], ["O", 0.5671, 0.4482, 0.9], ["O", 0.2529, 0.7961, 0.1613], ["O", 0.8995, 0.3592, 0.2993]]}, "structure_after_r2scan": {"lattice_angstrom": [[11.198, -0.1, 0.341], [-0.1, 11.137, 0.064], [0.341, 0.064, 11.284]], "sites_fractional": [["La", 0.2728, 0.0949, 0.5338], ["Hf", 0.4539, 0.6531, 0.4597], ["O", 0.6963, 0.047, 0.8838], ["Hf", 0.2494, 0.7175, 0.0116], ["O", 0.0892, 0.6104, 0.6447], ["N", 0.3239, 0.4615, 0.7865], ["N", 0.6252, 0.8782, 0.729], ["Hf", 0.3218, 0.3926, 0.4074], ["O", 0.874, 0.5202, 0.8332], ["La", 0.4342, 0.2768, 0.8469], ["O", 0.3422, 0.5513, 0.0059], ["O", 0.7567, 0.844, 0.2601], ["Hf", 0.6625, 0.7175, 0.635], ["O", 0.682, 0.3396, 0.4669], ["O", 0.3779, 0.7441, 0.8787], ["O", 0.7255, 0.5048, 0.6565], ["O", 0.3482, 0.2944, 0.2513], ["O", 0.8089, 0.4167, 0.0318], ["O", 0.4716, 0.066, 0.8697], ["O", 0.3142, 0.7624, 0.42], ["Hf", 0.735, 0.3285, 0.6335], ["O", 0.6436, 0.3585, 0.2312], ["Hf", 0.5557, 0.0545, 0.0338], ["N", 0.5199, 0.7757, 0.2842], ["Hf", 0.6517, 0.74, 0.1596], ["O", 0.9556, 0.9968, 0.1776], ["La", 0.3907, 0.8521, 0.6986], ["O", 0.997, 0.7104, 0.2506], ["O", 0.4034, 0.2565, 0.4758], ["O", 0.6374, 0.6688, 0.8325], ["Hf", 0.0177, 0.3214, 0.4328], ["La", 0.9653, 0.8321, 0.0656], ["La", 0.863, 0.1864, 0.1551], ["Hf", 0.8625, 0.0136, 0.5148], ["O", 0.4764, 0.0025, 0.3685], ["O", 0.8423, 0.724, 0.6947], ["O", 0.2311, 0.9857, 0.3605], ["Hf", 0.7211, 0.5458, 0.9408], ["O", 0.9252, 0.1691, 0.9485], ["O", 0.7609, 0.8423, 0.5037], ["Hf", 0.6597, 0.4809, 0.3581], ["Hf", 0.9047, 0.5589, 0.6543], ["Hf", 0.4531, 0.583, 0.8372], ["O", 0.2096, 0.9232, 0.6496], ["O", 0.0399, 0.3666, 0.0435], ["O", 0.7587, 0.1099, 0.6409], ["Hf", 0.1882, 0.44, 0.9498], ["O", 0.1307, 0.8206, 0.9284], ["O", 0.5876, 0.2527, 0.71], ["O", 0.7682, 0.607, 0.2613], ["O", 0.6094, 0.8675, 0.032], ["O", 0.143, 0.4495, 0.3525], ["La", 0.4816, 0.4275, 0.1251], ["Hf", 0.9325, 0.3541, 0.8997], ["O", 0.1399, 0.1483, 0.1968], ["N", 0.9918, 0.1355, 0.4295], ["O", 0.884, 0.9114, 0.8809], ["O", 0.7945, 0.7096, 0.0053], ["O", 0.9248, 0.6188, 0.4766], ["O", 0.2719, 0.2893, 0.9996], ["Hf", 0.8565, 0.7401, 0.3702], ["La", 0.9541, 0.5084, 0.1699], ["Hf", 0.3018, 0.1771, 0.1336], ["Hf", 0.5912, 0.0602, 0.7235], ["O", 0.1802, 0.3195, 0.5442], ["O", 0.974, 0.8865, 0.4174], ["O", 0.9562, 0.0092, 0.67], ["O", 0.7212, 0.0561, 0.4103], ["O", 0.1136, 0.5959, 0.0266], ["N", 0.0876, 0.4005, 0.8068], ["O", 0.3009, 0.5423, 0.5181], ["O", 0.528, 0.8151, 0.5275], ["O", 0.6455, 0.63, 0.4696], ["Hf", 0.194, 0.4579, 0.6682], ["Hf", 0.0663, 0.021, 0.3106], ["Hf", 0.859, 0.0917, 0.8062], ["La", 0.1368, 0.6561, 0.4163], ["O", 0.6047, 0.5883, 0.0841], ["O", 0.6718, 0.104, 0.1505], ["O", 0.3965, 0.0169, 0.1368], ["O", 0.4804, 0.6434, 0.6619], ["N", 0.4748, 0.4997, 0.3507], ["O", 0.445, 0.0477, 0.6314], ["Hf", 0.6205, 0.8981, 0.3916], ["Hf", 0.3661, 0.8816, 0.2793], ["O", 0.4856, 0.2233, 0.0464], ["Hf", 0.7128, 0.8392, 0.8797], ["O", 0.9184, 0.3843, 0.5673], ["La", 0.5734, 0.1937, 0.3508], ["La", 0.0423, 0.8326, 0.7372], ["O", 0.8348, 0.2734, 0.774], ["O", 0.5609, 0.4498, 0.9023], ["O", 0.2605, 0.7906, 0.167], ["O", 0.9151, 0.3476, 0.297]]}, "run_times": ["r²SCAN and HSE06 on the channel's crystal in our DFT code (4 atoms): 11 s on 16 vCPUs (Intel Xeon).", "melt, quench and vibrations of the glass with PET-MAD, 6 runs (94 atoms): 1,290 to 2,328 s each on 4 vCPUs (AMD EPYC, Intel Xeon).", "r²SCAN relaxation of the glass in our DFT code, 6 runs (94 atoms): 141 to 1,200 s each on 16 vCPUs (AMD EPYC, Intel Xeon).", "levels of the glass in our DFT code, once with HSE06 and twice with dielectric-dependent PBE0, 6 runs (94 atoms): 397 to 1,052 s each on 16 vCPUs (AMD EPYC, Intel Xeon).", "melt and quench of the insulator on the channel with PET-MAD, 10 runs (279 atoms): 992 to 2,519 s each on 16 vCPUs (AMD EPYC, Intel Xeon).", "r²SCAN relaxation of the stack in our DFT code, 10 runs (369 atoms): 475 to 1,015 s each on 16 vCPUs (AMD EPYC, Intel Xeon)."]}